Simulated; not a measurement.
{"material": "amorphous Ta₀.₉Sc₀.₁O₂.₀₆N₀.₂₃ on GaN", "family": "amorphous insulators on GaN and silicon carbide", "design": {"channel": "GaN", "host": "Ta", "guest": "Sc", "share": 0.1, "nitrogen": 0.1}, "what": "one cell of amorphous Ta₀.₉Sc₀.₁O₂.₀₆N₀.₂₃", "formula": "Sc3Ta27N6O63", "method": "Quenched from the melt with the learned potential PET-MAD, which also gave the vibrations, and relaxed with its cell in r²SCAN (our DFT code). The gap with vibrations is from one snapshot, so its difference from the gap at rest is noisy. A gap is at Γ. It passes over one filled level for every 20 anions, and up to as many empty ones that are spread over fewer than ten atoms. The optical permittivity is from r²SCAN in VASP.", "check_against_measurements": {"summary": "Barriers for holes were compared with 18 photoemission values from three groups, mostly of simple oxides on GaN. A change of insulator within one group's values was 0.63 eV off, against 1.03 eV for predicting no change, but among the metal oxides alone it was hardly better than predicting no change. Barriers for electrons failed the same check (1.6 eV off, no better than no change), and oxynitrides, the interface's own dipole and the other properties are unchecked.", "properties": {"barrier for holes": {"bar": "missed, with an error in a change of 0.63 eV, where 0.5 was allowed and predicting no change gives 1.03", "least_change_taken_as_resolved": "0.65 eV"}}, "failed": {"barrier for electrons": "an error in a change of 1.63 eV, against a bar of 0.50 and 1.60 for predicting no change"}}, "known_limit": "Against 12 measured cases on GaN and SiC, ten of this method's conduction edges were within about 0.8 eV, as often high as low. MgO's was about 3 eV too low, and that of an oxide of Al and Ti 1.5 eV too high. So a change in the barrier for electrons between insulators was no better than predicting none.", "caveats": ["By our own rule, a cell is partly crystallised if its cations' strongest Bragg peak is over half a perfect crystal's. Glassy ones have 0.15 to 0.4 of it, and some lie between.", "The hybrid's gaps of these glasses can miss those of real films by about 2 eV either way. Silica's is 9.9 eV against a measured 8.9 (Afanas'ev and Stesmans, 2000), and MgO's barriers on GaN are 2.3 eV for holes and 0.1 for electrons, against a measured 1.2 and 2.8 (Supardan and colleagues, 2019)."], "quench_ps": 13.8, "partly_crystallised": false, "density_g_cm3": 6.925, "optical_permittivity_zz": 4.252, "gap_ev": {"r2scan": 3.435, "hse06": 4.359, "dielectric_dependent_pbe0": 4.992, "dielectric_dependent_pbe0_with_vibrations": 5.144}, "cations": {"Sc": {"anions_around": 6.0, "median_bond_angstrom": 2.146}, "Ta": {"anions_around": 5.593, "median_bond_angstrom": 1.962}}, "largest_force_left_ev_angstrom": 0.038, "structure_from_learned_potential": {"lattice_angstrom": [[11.348, 0.0, 0.0], [0.0, 11.348, 0.0], [0.0, 0.0, 11.348]], "sites_fractional": [["O", 0.4588, 0.9881, 0.6008], ["Ta", 0.7824, 0.4086, 0.8995], ["Ta", 0.6393, 0.0298, 0.471], ["Ta", 0.1526, 0.3992, 0.488], ["O", 0.972, 0.4107, 0.4588], ["O", 0.8012, 0.2974, 0.0982], ["O", 0.1204, 0.5642, 0.4636], ["Ta", 0.2907, 0.9627, 0.5739], ["Ta", 0.1461, 0.8177, 0.3377], ["O", 0.7625, 0.9011, 0.9662], ["O", 0.9667, 0.1797, 0.292], ["O", 0.138, 0.3661, 0.6583], ["Ta", 0.9224, 0.9692, 0.9764], ["Ta", 0.229, 0.1358, 0.9563], ["O", 0.758, 0.4974, 0.7655], ["O", 0.6426, 0.6546, 0.9746], ["O", 0.5095, 0.338, 0.6409], ["O", 0.5185, 0.4132, 0.3894], ["Ta", 0.2691, 0.6167, 0.0956], ["N", 0.0985, 0.2502, 0.0821], ["Ta", 0.6068, 0.3127, 0.5202], ["Sc", 0.4717, 0.979, 0.7816], ["O", 0.7776, 0.311, 0.318], ["O", 0.759, 0.0789, 0.3661], ["N", 0.8908, 0.0624, 0.1144], ["O", 0.6362, 0.1372, 0.1548], ["O", 0.513, 0.6639, 0.3392], ["O", 0.7085, 0.7517, 0.7146], ["O", 0.9762, 0.8249, 0.0347], ["Ta", 0.9536, 0.5906, 0.4437], ["N", 0.4479, 0.9902, 0.1966], ["O", 0.6217, 0.0845, 0.789], ["Ta", 0.2285, 0.7381, 0.7975], ["O", 0.9362, 0.1761, 0.6428], ["O", 0.378, 0.4176, 0.8159], ["O", 0.0884, 0.8307, 0.8383], ["O", 0.6934, 0.4611, 0.5133], ["Ta", 0.0547, 0.1093, 0.167], ["O", 0.3747, 0.2007, 0.2746], ["O", 0.334, 0.5208, 0.2333], ["N", 0.4316, 0.5562, 0.0239], ["O", 0.3002, 0.0689, 0.4441], ["Ta", 0.7697, 0.12, 0.7323], ["O", 0.7386, 0.23, 0.5782], ["O", 0.5786, 0.8979, 0.3981], ["O", 0.0953, 0.229, 0.4943], ["Ta", 0.3815, 0.3762, 0.2896], ["O", 0.9807, 0.447, 0.1866], ["O", 0.3317, 0.0357, 0.8833], ["Sc", 0.4658, 0.1633, 0.1263], ["O", 0.9601, 0.4056, 0.918], ["N", 0.1269, 0.9712, 0.271], ["Ta", 0.7134, 0.6107, 0.6333], ["O", 0.1932, 0.0699, 0.6523], ["O", 0.6153, 0.7908, 0.1668], ["O", 0.4043, 0.7299, 0.1504], ["O", 0.8042, 0.5098, 0.0376], ["O", 0.5487, 0.1694, 0.4486], ["O", 0.3129, 0.626, 0.6986], ["Ta", 0.3026, 0.0324, 0.2811], ["O", 0.8801, 0.0305, 0.8208], ["O", 0.0826, 0.0352, 0.9906], ["O", 0.7868, 0.2579, 0.8283], ["O", 0.7319, 0.0004, 0.6022], ["O", 0.0847, 0.6035, 0.0407], ["Ta", 0.8088, 0.4432, 0.1901], ["Ta", 0.5552, 0.6382, 0.1147], ["Ta", 0.01, 0.6991, 0.9205], ["O", 0.6916, 0.68, 0.4824], ["O", 0.5452, 0.8455, 0.8573], ["Ta", 0.0669, 0.4106, 0.0467], ["O", 0.9983, 0.742, 0.3805], ["O", 0.2215, 0.3541, 0.3432], ["Ta", 0.6327, 0.5611, 0.3735], ["O", 0.3255, 0.8609, 0.3369], ["Ta", 0.4865, 0.8412, 0.2626], ["O", 0.8253, 0.5549, 0.3343], ["Ta", 0.7831, 0.1659, 0.2109], ["O", 0.1045, 0.6211, 0.8009], ["O", 0.3683, 0.2383, 0.9827], ["Ta", 0.4463, 0.4003, 0.9712], ["N", 0.6468, 0.522, 0.205], ["O", 0.1885, 0.8485, 0.5048], ["O", 0.1871, 0.7097, 0.2181], ["O", 0.1412, 0.2083, 0.8339], ["O", 0.2469, 0.0903, 0.126], ["O", 0.2344, 0.451, 0.0366], ["Ta", 0.4011, 0.4907, 0.6703], ["O", 0.5455, 0.5721, 0.6548], ["O", 0.8558, 0.6935, 0.8745], ["O", 0.276, 0.7169, 0.9515], ["Ta", 0.0948, 0.2057, 0.6697], ["Ta", 0.6935, 0.7802, 0.882], ["Sc", 0.9116, 0.2436, 0.4547], ["O", 0.8864, 0.6119, 0.5882], ["O", 0.6075, 0.3869, 0.9385], ["O", 0.3101, 0.867, 0.7206], ["O", 0.319, 0.4384, 0.5349], ["O", 0.4679, 0.349, 0.1448]]}, "structure_after_r2scan": {"lattice_angstrom": [[10.899, 0.019, -0.037], [0.019, 11.586, 0.161], [-0.037, 0.161, 11.61]], "sites_fractional": [["O", 0.4695, 0.9828, 0.5897], ["Ta", 0.7737, 0.4082, 0.8983], ["Ta", 0.626, 0.0301, 0.4825], ["Ta", 0.1477, 0.4046, 0.4912], ["O", 0.9634, 0.4119, 0.4598], ["O", 0.7981, 0.2935, 0.1034], ["O", 0.1144, 0.5635, 0.4436], ["Ta", 0.2913, 0.9559, 0.5644], ["Ta", 0.1443, 0.8123, 0.3351], ["O", 0.7525, 0.894, 0.9613], ["O", 0.9691, 0.179, 0.2879], ["O", 0.1387, 0.3591, 0.6536], ["Ta", 0.9107, 0.9682, 0.9864], ["Ta", 0.2201, 0.1329, 0.952], ["O", 0.7551, 0.5012, 0.7679], ["O", 0.6324, 0.6637, 0.9566], ["O", 0.5016, 0.3523, 0.6436], ["O", 0.5168, 0.4085, 0.3879], ["Ta", 0.2713, 0.6131, 0.1025], ["N", 0.0965, 0.2448, 0.0748], ["Ta", 0.5999, 0.3178, 0.5267], ["Sc", 0.4652, 0.9873, 0.7742], ["O", 0.7731, 0.3114, 0.316], ["O", 0.7493, 0.0913, 0.3736], ["N", 0.8814, 0.0561, 0.123], ["O", 0.629, 0.1372, 0.1524], ["O", 0.5209, 0.6693, 0.3694], ["O", 0.7252, 0.7492, 0.7032], ["O", 0.9733, 0.8258, 0.0408], ["Ta", 0.9409, 0.5934, 0.4433], ["N", 0.4576, 0.9793, 0.1987], ["O", 0.6112, 0.0968, 0.7823], ["Ta", 0.2395, 0.7495, 0.8107], ["O", 0.9359, 0.1599, 0.6442], ["O", 0.3719, 0.4353, 0.815], ["O", 0.092, 0.8378, 0.8483], ["O", 0.6949, 0.4614, 0.5126], ["Ta", 0.0521, 0.1053, 0.1679], ["O", 0.3781, 0.192, 0.27], ["O", 0.3177, 0.5029, 0.2295], ["N", 0.4334, 0.555, 0.0301], ["O", 0.3043, 0.0577, 0.434], ["Ta", 0.7694, 0.1291, 0.7352], ["O", 0.7415, 0.244, 0.5857], ["O", 0.5895, 0.8979, 0.3993], ["O", 0.0875, 0.2328, 0.4925], ["Ta", 0.3875, 0.3636, 0.2838], ["O", 0.9817, 0.4402, 0.1794], ["O", 0.3338, 0.035, 0.8911], ["Sc", 0.4538, 0.1601, 0.1154], ["O", 0.9576, 0.4111, 0.9194], ["N", 0.1257, 0.9647, 0.265], ["Ta", 0.7317, 0.6086, 0.6318], ["O", 0.2062, 0.0728, 0.6395], ["O", 0.6307, 0.7786, 0.1754], ["O", 0.4156, 0.7149, 0.163], ["O", 0.7843, 0.5035, 0.0364], ["O", 0.5405, 0.1749, 0.4665], ["O", 0.3306, 0.6493, 0.7116], ["Ta", 0.308, 0.0228, 0.2757], ["O", 0.8719, 0.0383, 0.8349], ["O", 0.0769, 0.0335, 0.9969], ["O", 0.7856, 0.2633, 0.827], ["O", 0.7313, 0.013, 0.6062], ["O", 0.0886, 0.6013, 0.0479], ["Ta", 0.8041, 0.4359, 0.187], ["Ta", 0.5665, 0.6374, 0.1063], ["Ta", 0.0165, 0.7058, 0.9317], ["O", 0.742, 0.6672, 0.4718], ["O", 0.5431, 0.8495, 0.832], ["Ta", 0.0686, 0.4039, 0.0437], ["O", 0.9904, 0.7428, 0.3815], ["O", 0.2404, 0.3442, 0.37], ["Ta", 0.6399, 0.5605, 0.3756], ["O", 0.3304, 0.8525, 0.3374], ["Ta", 0.5003, 0.8334, 0.2693], ["O", 0.8277, 0.5469, 0.321], ["Ta", 0.7763, 0.1638, 0.2176], ["O", 0.1167, 0.6325, 0.8144], ["O", 0.3568, 0.2415, 0.9735], ["Ta", 0.4283, 0.404, 0.9692], ["N", 0.6359, 0.5211, 0.2106], ["O", 0.1835, 0.8477, 0.5006], ["O", 0.1875, 0.7113, 0.2183], ["O", 0.1355, 0.1982, 0.8248], ["O", 0.2537, 0.0886, 0.1235], ["O", 0.2388, 0.4487, 0.0244], ["Ta", 0.403, 0.5094, 0.6719], ["O", 0.5548, 0.5833, 0.6386], ["O", 0.8602, 0.6939, 0.8794], ["O", 0.2823, 0.7253, 0.9645], ["Ta", 0.098, 0.1989, 0.6609], ["Ta", 0.6939, 0.7811, 0.8649], ["Sc", 0.9036, 0.2459, 0.4515], ["O", 0.9094, 0.592, 0.6015], ["O", 0.597, 0.3862, 0.9325], ["O", 0.3093, 0.8791, 0.7185], ["O", 0.3068, 0.4734, 0.547], ["O", 0.4633, 0.3406, 0.136]]}, "run_times": ["r²SCAN and HSE06 on the channel's crystal in our DFT code (4 atoms): 11 s on 16 vCPUs (Intel Xeon).", "melt, quench and vibrations of the glass with PET-MAD, 6 runs (99 atoms): 1,465 to 2,096 s each on 4 vCPUs (AMD EPYC, Intel Xeon).", "r²SCAN relaxation of the glass in our DFT code, 6 runs (99 atoms): 204 to 441 s each on 16 vCPUs (AMD EPYC, Intel Xeon).", "levels of the glass in our DFT code, once with HSE06 and twice with dielectric-dependent PBE0, 6 runs (99 atoms): 204 to 468 s each on 16 vCPUs (AMD EPYC, Intel Xeon).", "melt and quench of the insulator on the channel with PET-MAD, 10 runs (282 atoms): 781 to 1,865 s each on 16 vCPUs (AMD EPYC, Intel Xeon).", "r²SCAN relaxation of the stack in our DFT code, 10 runs (372 atoms): 482 to 1,042 s each on 16 vCPUs (AMD EPYC, Intel Xeon)."]}